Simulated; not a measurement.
{"material": "amorphous Ga₂₄Sb₁₈Se₃₃Te₂₅", "nominal_atomic_percent": {"Ga": 24.0, "Sb": 18.0, "Se": 33.0, "Te": 25.0}, "how_its_cells_were_made": "A learned potential (a NEP) cooled 6 melts of about 100 atoms (starting temperature 1200 K) at 0.7 K/ps, under 0.3 GPa, and another, PET-MAD, annealed them. VASP, in r²SCAN+rVV10 without spin, then relaxed each glass's atoms and volume at 0 K. The melts were cooled under a load, which was chosen to bring six trial glasses near their measured densities. So fast a quench leaves more disorder than a real glass has, and the composition may really crystallise or unmix.", "cell": "Number 6 of 6. One cell's values scatter about the glass's.", "atoms_in_the_cell": {"Ga": 24, "Sb": 18, "Se": 33, "Te": 25}, "structure": {"method": "A learned potential's quench, last relaxed in r²SCAN+rVV10 by our DFT code.", "cubic_cell_side_angstrom": 14.678, "positions_angstrom": {"Ga": [[3.0, 14.13, 1.98], [0.78, 1.42, 14.6], [6.7, 3.98, 12.47], [0.88, 3.26, 6.65], [5.44, 7.29, 13.55], [3.98, 1.28, 5.21], [11.55, 7.01, 2.78], [3.13, 4.23, 13.81], [10.14, 3.39, 10.53], [5.42, 9.26, 10.21], [5.41, 10.89, 0.39], [5.89, 12.26, 4.1], [8.53, 4.99, 2.83], [10.0, 1.49, 7.53], [13.53, 4.19, 8.97], [2.54, 11.0, 12.23], [2.2, 3.32, 2.72], [8.5, 12.66, 1.74], [7.95, 6.78, 10.85], [0.13, 6.66, 3.89], [8.02, 14.28, 5.64], [2.19, 9.9, 8.54], [0.29, 0.38, 4.04], [9.27, 5.73, 14.28]], "Sb": [[5.35, 5.16, 4.44], [4.37, 0.73, 11.87], [11.26, 1.98, 3.69], [2.05, 7.68, 0.02], [14.66, 12.6, 8.82], [14.26, 7.6, 11.02], [12.84, 8.62, 14.42], [9.04, 11.06, 9.25], [2.93, 10.47, 5.32], [14.0, 10.68, 2.81], [10.41, 0.87, 1.06], [6.06, 8.66, 7.7], [8.38, 7.86, 4.98], [12.61, 1.04, 7.9], [13.25, 12.74, 13.38], [12.48, 9.26, 6.34], [11.07, 13.56, 11.65], [7.12, 0.11, 11.19]], "Se": [[13.11, 3.41, 6.62], [8.34, 12.28, 4.27], [5.02, 12.8, 1.91], [2.39, 14.38, 14.42], [3.43, 6.33, 12.56], [3.04, 9.15, 10.67], [4.59, 8.57, 0.76], [8.69, 14.15, 7.92], [1.62, 0.97, 6.01], [6.3, 5.13, 10.44], [7.7, 10.6, 0.87], [10.02, 4.1, 1.15], [3.21, 5.0, 1.39], [5.49, 14.04, 5.73], [6.87, 8.64, 12.11], [5.36, 9.99, 4.53], [5.01, 2.65, 13.59], [6.84, 3.44, 3.29], [1.44, 13.05, 3.4], [6.82, 5.49, 14.44], [11.83, 9.31, 3.71], [11.98, 13.03, 9.31], [1.15, 3.22, 13.06], [1.15, 10.02, 13.9], [12.42, 2.48, 10.36], [3.07, 8.37, 6.9], [0.14, 2.14, 2.28], [9.13, 1.77, 5.19], [9.17, 3.56, 8.41], [14.45, 9.99, 8.86], [13.43, 5.71, 2.22], [7.37, 7.15, 2.72], [3.95, 1.57, 2.81]], "Te": [[4.82, 3.28, 6.57], [12.36, 6.48, 9.28], [10.24, 5.83, 11.86], [7.03, 5.95, 6.62], [2.99, 12.24, 7.78], [11.11, 12.77, 1.25], [12.55, 14.45, 4.87], [8.83, 8.18, 8.76], [1.43, 3.93, 9.06], [8.68, 2.2, 12.47], [13.14, 0.82, 13.65], [6.26, 11.54, 9.04], [5.52, 1.52, 9.44], [1.47, 8.76, 2.93], [14.3, 11.26, 5.57], [10.19, 8.01, 0.72], [1.92, 4.88, 4.81], [14.08, 7.03, 6.31], [9.24, 11.39, 12.03], [13.98, 6.21, 13.54], [0.95, 13.04, 11.44], [10.32, 5.78, 4.75], [4.88, 11.92, 12.78], [7.64, 0.36, 1.34], [12.27, 9.44, 11.82]]}}, "density": {"method": "The volume that VASP's r²SCAN+rVV10 gave after the learned potential's quench.", "known_error": "It was about 4% under the measured density in 32 chalcogenide glasses and films.", "g_per_cm3": 5.07}, "thermal_conductivity": {"method": "Calculated by the harmonic theory of Allen and Feldman, in r²SCAN+rVV10 without spin, by our plane-wave PAW DFT code. That relaxed the cell's atoms again at its volume, to 0.003 eV/Å, and found its force constants by perturbation theory, at 420 eV and Γ. They were interpolated to 4×4×4 wavevectors, with the long-ranged forces of the Born charges. A mode's diffusivity sums its couplings to the others by the heat flux, and we gave that sum's delta function a Gaussian's standard deviation of 0.36 meV, which is four spacings of the lower half of the modes. The modes have Bose–Einstein statistics, and the structure is frozen at every temperature. Anharmonicity, the long free paths of sound waves, any electrons' heat and a film's interfaces are left out.", "known_error": "It usually reads low, and it failed its check on changes. For about 35 chalcogenide glasses and films at room temperature, it gave a median of about 0.75 of the measured value, and 0.6 to 1.15 for eight in ten. Most bulk selenides read about 0.7, as did Ge₂Sb₂Te₅, the best-measured film, while one laboratory's films and two Te-rich glasses mostly read high. It followed the changes among bulk Ge–Ga–Se glasses, but among like tellurides it did worse than assuming none. Other temperatures are unchecked, and many such glasses soften or crystallise below 600 K.", "at_300_k_w_per_m_k": 0.155, "along_x_y_and_z_at_300_k_w_per_m_k": [0.177, 0.134, 0.154], "by_temperature_w_per_m_k": {"100 K": 0.14, "150 K": 0.149, "200 K": 0.152, "250 K": 0.154, "300 K": 0.155, "400 K": 0.156, "500 K": 0.157, "600 K": 0.157}}, "dielectric_response": {"method": "Perturbation theory in r²SCAN+rVV10 by our DFT code, on one shifted k-point, with the ions' part from the harmonic modes at Γ. One soft mode can dominate that part in a cell.", "known_error": "These weren't checked against measurements, and defect levels in a quenched cell's gap can inflate them. In 99 chalcogenide cells the electronic constant was a median 6% above that of a method in VASP, and the static one 9%. In this cell, the program warned that the k-points may be too few for this response.", "electronic_dielectric_constant": 9.63, "static_dielectric_constant": 19.0, "mean_born_charges_e": {"Ga": 2.49, "Sb": 2.36, "Se": -2.03, "Te": -1.41}}, "run_times": ["r²SCAN+rVV10 relaxation, perturbation theory with a field and Allen–Feldman sums in our DFT code (100 atoms): 3,790 s on 16 vCPUs (AMD EPYC)."]}